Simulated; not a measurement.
{"material": "amorphous Y₀.₉Hf₀.₁O₁.₅₅ on SiGe₃", "family": "amorphous insulators on silicon, germanium and other cubic channels", "design": {"channel": "SiGe3", "host": "Y", "guest": "Hf", "share": 0.1, "nitrogen": 0}, "what": "one periodic stack of amorphous Y₀.₉Hf₀.₁O₁.₅₅ and SiGe₃(001), with two interfaces", "formula": "Hf5Y42Ge64O89Si24", "method": "A stack is periodic, with two abrupt interfaces on SiGe₃(001), and has no native oxide, interlayer, hydrogen or fixed charge. The insulator has just enough extra anions to take the electrons of the faces' cut bonds. The channel is an unstrained, ordered cell of eight atoms, and not a random alloy. The insulator was melted and quenched between the faces by the learned potential PET-MAD, with every mass set to 25 u, under restraints that keep the channel whole, its back bonds free of anions, the anions apart and the film unpolarised. Then r²SCAN relaxed it for up to about eight steps at one k-point, with the channel's inner planes held, and lined up the two sides by the potentials at their atoms. The insulator's edges are medians over 6 cells of the glass alone, which PET-MAD quenched and r²SCAN relaxed. They are from PBE0 with 1/ε∞ of exact exchange, in one snapshot of PET-MAD's zero-point and 300 K vibrations. The channel's edges are HSE06's at r²SCAN's lattice, with the valence edge raised as spin–orbit coupling raises r²SCAN's. The code is our DFT code, but for the channel's lattice and spin–orbit shift and the glass's ε∞, which are VASP's.", "check_against_measurements": {"summary": "This method failed its check, against internal photoemission from one group on 12 channels and photoemission from seven groups on silicon. Between channels, a change in the insulator's conduction edge over the channel's valence edge was 0.68 eV off (root mean square), where 0.5 was allowed and predicting no change gives 0.70. A change of insulator was 0.69 eV off for electrons, against 0.64, and 0.87 for holes, against 0.92. Without silica, both were about twice as far off as predicting no change. Against internal photoemission, the conduction edges of insulators other than silica lay 0.5 eV too low on silicon, on average, and 0.5 eV too high on germanium. Barriers for holes were 0.7 eV too high on average, and Al₂O₃'s and HfO₂'s on silicon 0.9 to 2.3 eV too high. Nine of the alloy channels weren't compared, SiGe among them. The channel's gap, which the barrier for electrons subtracts, is unchecked, as are the density, the permittivity and the bonds.", "properties": {}}, "caveats": ["The potential feels no long-range field, and it sets where the ions near the interface end up, and so the interface's dipole. Melting eight pairs again in r²SCAN moved their mean barriers by up to 0.7 eV, and the standard errors leave that out.", "A stack has a gap if r²SCAN gives it over 0.3 eV at its one k-point. The others are averaged in, and the mean is unsound if they are the majority.", "By our own rule, a cell is partly crystallised if its cations' strongest Bragg peak is over half a perfect crystal's. Glassy ones have 0.15 to 0.4 of it, and some lie between.", "The hybrid's gaps of these glasses can miss those of real films by about 2 eV either way. Silica's is 9.9 eV against a measured 8.9 (Afanas'ev and Stesmans, 2000)."], "this_stack": {"electron_barrier_ev": 1.979, "hole_barrier_ev": 2.95, "r2scan_gap_at_one_k_point_ev": 1.066}, "mean_of_all_stacks": {"electron_barrier_ev": 2.135, "hole_barrier_ev": 2.794, "percent_with_a_gap": 80.0}, "partly_crystallised": false, "strongest_bragg_peak_of_the_cations": 0.425, "mean_atom_of_the_channel_faces": {"bonds_to_insulator_anions": 2.062, "bonds_to_insulator_cations": 0.0, "bonds_along_the_face": 0.0, "share_with_under_four_bonds": 0.0}, "largest_force_left_ev_angstrom": 0.33, "quench_ps": 13.8, "structure_from_learned_potential": {"lattice_angstrom": [[11.229, 0.0, 0.0], [0.0, 11.229, 0.0], [0.0, 0.0, 32.24]], "sites_fractional": [["Ge", 0.9857, 0.9816, 0.4388], ["Ge", 0.2572, 0.2654, 0.4351], ["Ge", 0.9703, 0.4754, 0.4299], ["Ge", 0.2652, 0.7585, 0.4325], ["Ge", 0.4906, 0.9644, 0.4427], ["Ge", 0.7597, 0.2626, 0.4261], ["Ge", 0.468, 0.4748, 0.4297], ["Ge", 0.7689, 0.7619, 0.4308], ["Ge", 0.3797, 0.1158, 0.3974], ["Ge", 0.3707, 0.6233, 0.3875], ["Ge", 0.8766, 0.1156, 0.3904], ["Ge", 0.8685, 0.619, 0.3866], ["Si", 0.1203, 0.3708, 0.3897], ["Si", 0.1261, 0.878, 0.3931], ["Si", 0.6145, 0.3707, 0.3873], ["Si", 0.626, 0.8774, 0.3922], ["Si", 0.2492, 0.0002, 0.3509], ["Si", 0.2438, 0.4966, 0.3479], ["Si", 0.747, 0.9978, 0.3486], ["Si", 0.7405, 0.4951, 0.347], ["Ge", 0.9994, 0.2449, 0.3477], ["Ge", 0.0031, 0.7519, 0.349], ["Ge", 0.4943, 0.2412, 0.3482], ["Ge", 0.5039, 0.7507, 0.3484], ["Ge", 0.1264, 0.1236, 0.3048], ["Ge", 0.3736, 0.3764, 0.3048], ["Ge", 0.1264, 0.6236, 0.3048], ["Ge", 0.3736, 0.8764, 0.3048], ["Ge", 0.6264, 0.1236, 0.3048], ["Ge", 0.8736, 0.3764, 0.3048], ["Ge", 0.6264, 0.6236, 0.3048], ["Ge", 0.8736, 0.8764, 0.3048], ["Ge", 0.0014, 0.9986, 0.2603], ["Ge", 0.2486, 0.2514, 0.2603], ["Ge", 0.0014, 0.4986, 0.2603], ["Ge", 0.2486, 0.7514, 0.2603], ["Ge", 0.5014, 0.9986, 0.2603], ["Ge", 0.7486, 0.2514, 0.2603], ["Ge", 0.5014, 0.4986, 0.2603], ["Ge", 0.7486, 0.7514, 0.2603], ["Ge", 0.3736, 0.1236, 0.2167], ["Ge", 0.3736, 0.6236, 0.2167], ["Ge", 0.8736, 0.1236, 0.2167], ["Ge", 0.8736, 0.6236, 0.2167], ["Si", 0.1264, 0.3764, 0.2167], ["Si", 0.1264, 0.8764, 0.2167], ["Si", 0.6264, 0.3764, 0.2167], ["Si", 0.6264, 0.8764, 0.2167], ["Si", 0.2486, 0.9986, 0.1742], ["Si", 0.2486, 0.4986, 0.1742], ["Si", 0.7486, 0.9986, 0.1742], ["Si", 0.7486, 0.4986, 0.1742], ["Ge", 0.0014, 0.2514, 0.1741], ["Ge", 0.0014, 0.7514, 0.1741], ["Ge", 0.5014, 0.2514, 0.1741], ["Ge", 0.5014, 0.7514, 0.1741], ["Ge", 0.1264, 0.1236, 0.1306], ["Ge", 0.3736, 0.3764, 0.1306], ["Ge", 0.1264, 0.6236, 0.1306], ["Ge", 0.3736, 0.8764, 0.1306], ["Ge", 0.6264, 0.1236, 0.1306], ["Ge", 0.8736, 0.3764, 0.1306], ["Ge", 0.6264, 0.6236, 0.1306], ["Ge", 0.8736, 0.8764, 0.1306], ["Ge", 0.0022, 0.9997, 0.0829], ["Ge", 0.2528, 0.2509, 0.0833], ["Ge", 0.9936, 0.5082, 0.0869], ["Ge", 0.246, 0.7546, 0.0874], ["Ge", 0.5015, 0.0015, 0.0849], ["Ge", 0.7573, 0.2446, 0.0857], ["Ge", 0.5082, 0.494, 0.0851], ["Ge", 0.7484, 0.7542, 0.0825], ["Ge", 0.3786, 0.122, 0.0359], ["Ge", 0.3745, 0.6269, 0.0475], ["Ge", 0.8715, 0.1185, 0.0367], ["Ge", 0.8752, 0.6246, 0.0358], ["Si", 0.1279, 0.394, 0.0475], ["Si", 0.1373, 0.881, 0.0399], ["Si", 0.6457, 0.3743, 0.0416], ["Si", 0.6402, 0.8986, 0.0405], ["Si", 0.2728, 0.9771, 0.9916], ["Si", 0.2368, 0.5245, 0.0047], ["Si", 0.7453, 0.0258, 0.9773], ["Si", 0.784, 0.4667, 0.9935], ["Ge", 0.0031, 0.2782, 0.0035], ["Ge", 0.0311, 0.7405, 0.9946], ["Ge", 0.5433, 0.2321, 0.9965], ["Ge", 0.4865, 0.7754, 0.0093], ["O", 0.6846, 0.9131, 0.9529], ["Y", 0.4033, 0.0534, 0.5499], ["O", 0.5399, 0.9684, 0.4941], ["Y", 0.3145, 0.0124, 0.8623], ["O", 0.8794, 0.7325, 0.8587], ["O", 0.755, 0.5403, 0.632], ["O", 0.4021, 0.7334, 0.7499], ["Hf", 0.4311, 0.3787, 0.6836], ["Y", 0.8265, 0.8088, 0.7379], ["Y", 0.3192, 0.7294, 0.8151], ["O", 0.5791, 0.5332, 0.8853], ["Y", 0.2017, 0.4205, 0.7581], ["O", 0.5741, 0.1377, 0.8343], ["Y", 0.5761, 0.2258, 0.6146], ["O", 0.282, 0.3084, 0.6601], ["Y", 0.5143, 0.86, 0.9179], ["Y", 0.7624, 0.3861, 0.6808], ["Y", 0.83, 0.8566, 0.9076], ["Y", 0.7599, 0.0969, 0.8247], ["O", 0.2831, 0.1675, 0.8157], ["O", 0.1389, 0.7398, 0.8459], ["Y", 0.5614, 0.5936, 0.6205], ["O", 0.1454, 0.2284, 0.7491], ["O", 0.083, 0.7734, 0.5492], ["Y", 0.0152, 0.8841, 0.8245], ["Y", 0.5449, 0.568, 0.7568], ["Y", 0.86, 0.1026, 0.6365], ["O", 0.0882, 0.3757, 0.546], ["O", 0.3259, 0.544, 0.8977], ["O", 0.4955, 0.6555, 0.8228], ["Y", 0.5285, 0.8845, 0.7662], ["O", 0.8609, 0.5968, 0.5545], ["O", 0.7736, 0.2741, 0.6145], ["O", 0.0462, 0.1152, 0.6581], ["Y", 0.1934, 0.6978, 0.9104], ["O", 0.6684, 0.7235, 0.7699], ["O", 0.3805, 0.8794, 0.9806], ["O", 0.8998, 0.8442, 0.4498], ["O", 0.8279, 0.4899, 0.8411], ["O", 0.6552, 0.8175, 0.8763], ["O", 0.3345, 0.4006, 0.4533], ["Y", 0.6244, 0.8179, 0.5383], ["Y", 0.0277, 0.5685, 0.6815], ["Hf", 0.439, 0.4921, 0.848], ["O", 0.8818, 0.9899, 0.861], ["O", 0.3872, 0.363, 0.7428], ["Y", 0.7528, 0.1834, 0.5298], ["Y", 0.6885, 0.5289, 0.5131], ["O", 0.7047, 0.1779, 0.4665], ["Y", 0.2377, 0.1253, 0.642], ["O", 0.0715, 0.5306, 0.897], ["O", 0.302, 0.4455, 0.9698], ["O", 0.7198, 0.4948, 0.95], ["O", 0.8709, 0.0317, 0.9504], ["O", 0.1228, 0.0322, 0.8641], ["Hf", 0.1197, 0.1968, 0.5387], ["O", 0.5193, 0.6997, 0.9617], ["O", 0.4504, 0.8803, 0.5689], ["O", 0.4676, 0.093, 0.7488], ["O", 0.7663, 0.3662, 0.5339], ["O", 0.4241, 0.0669, 0.6203], ["Y", 0.4579, 0.2457, 0.7955], ["Y", 0.2586, 0.7514, 0.5837], ["Y", 0.2169, 0.4145, 0.6036], ["O", 0.9147, 0.7301, 0.6772], ["Y", 0.8547, 0.4022, 0.7773], ["O", 0.1877, 0.0275, 0.5612], ["O", 0.6603, 0.0487, 0.6404], ["O", 0.6544, 0.1394, 0.9689], ["O", 0.7348, 0.7016, 0.4803], ["O", 0.8867, 0.2113, 0.7898], ["O", 0.0182, 0.5421, 0.4767], ["O", 0.2526, 0.2356, 0.5784], ["O", 0.2029, 0.2223, 0.4842], ["O", 0.3421, 0.8198, 0.8837], ["Y", 0.5049, 0.51, 0.9443], ["O", 0.5727, 0.271, 0.6835], ["O", 0.2044, 0.552, 0.7078], ["Y", 0.2022, 0.5058, 0.5034], ["O", 0.9637, 0.7475, 0.777], ["O", 0.4736, 0.5544, 0.6883], ["O", 0.573, 0.1533, 0.5532], ["O", 0.4232, 0.7473, 0.6343], ["O", 0.8258, 0.8463, 0.5442], ["Hf", 0.5545, 0.2058, 0.8943], ["O", 0.3664, 0.8678, 0.4512], ["Y", 0.2648, 0.0537, 0.7545], ["O", 0.9041, 0.966, 0.7065], ["Y", 0.0393, 0.0951, 0.9212], ["O", 0.095, 0.2541, 0.959], ["O", 0.9341, 0.4259, 0.7133], ["O", 0.2679, 0.5659, 0.5635], ["Y", 0.0011, 0.9499, 0.5544], ["O", 0.7322, 0.2395, 0.8842], ["O", 0.0135, 0.787, 0.9419], ["Y", 0.6917, 0.6562, 0.8435], ["O", 0.8082, 0.1949, 0.6971], ["O", 0.0265, 0.2705, 0.8815], ["O", 0.2297, 0.9787, 0.6912], ["O", 0.5118, 0.3071, 0.9485], ["O", 0.3486, 0.9227, 0.8012], ["O", 0.4281, 0.3132, 0.8683], ["Y", 0.9422, 0.7083, 0.509], ["O", 0.544, 0.4227, 0.8036], ["Y", 0.8369, 0.7358, 0.6105], ["Y", 0.0515, 0.8928, 0.6706], ["Y", 0.9768, 0.1394, 0.7279], ["O", 0.8927, 0.3774, 0.9761], ["O", 0.1697, 0.7409, 0.6445], ["O", 0.4691, 0.0525, 0.9044], ["Y", 0.005, 0.5947, 0.8355], ["O", 0.0137, 0.0336, 0.4888], ["O", 0.7006, 0.4609, 0.7378], ["O", 0.5477, 0.9049, 0.6965], ["O", 0.5878, 0.6344, 0.5546], ["O", 0.6565, 0.8026, 0.6112], ["Y", 0.8505, 0.3818, 0.8984], ["O", 0.0702, 0.02, 0.7786], ["O", 0.2248, 0.6766, 0.4758], ["O", 0.4834, 0.4089, 0.6197], ["O", 0.294, 0.5254, 0.8084], ["O", 0.1564, 0.6304, 0.9809], ["O", 0.9355, 0.9184, 0.617], ["Y", 0.0829, 0.194, 0.8191], ["O", 0.9488, 0.1518, 0.5612], ["O", 0.5396, 0.5177, 0.4736], ["O", 0.2065, 0.0164, 0.9497], ["O", 0.7082, 0.9852, 0.7674], ["O", 0.0425, 0.4703, 0.6251], ["Hf", 0.526, 0.9099, 0.6346], ["Y", 0.6379, 0.09, 0.7101], ["Y", 0.187, 0.3909, 0.9135], ["O", 0.0419, 0.431, 0.798], ["Y", 0.3251, 0.6997, 0.6905], ["Y", 0.8938, 0.4209, 0.5828], ["O", 0.8555, 0.3772, 0.4477]]}, "structure_after_r2scan": {"lattice_angstrom": [[11.229, 0.0, 0.0], [0.0, 11.229, 0.0], [0.0, 0.0, 32.24]], "sites_fractional": [["Ge", 0.9807, 0.9815, 0.4413], ["Ge", 0.2567, 0.2534, 0.4373], ["Ge", 0.97, 0.4724, 0.4312], ["Ge", 0.2752, 0.7673, 0.4378], ["Ge", 0.5041, 0.9676, 0.4432], ["Ge", 0.758, 0.271, 0.4245], ["Ge", 0.4621, 0.4747, 0.4323], ["Ge", 0.77, 0.7589, 0.4315], ["Ge", 0.3867, 0.117, 0.3984], ["Ge", 0.3668, 0.6252, 0.39], ["Ge", 0.8751, 0.1176, 0.3916], ["Ge", 0.8745, 0.6198, 0.3874], ["Si", 0.1205, 0.3643, 0.3922], ["Si", 0.1311, 0.8813, 0.3973], ["Si", 0.6143, 0.3807, 0.3877], ["Si", 0.6289, 0.8745, 0.392], ["Si", 0.2517, 0.0015, 0.3518], ["Si", 0.2427, 0.4956, 0.3491], ["Si", 0.7477, 0.9982, 0.3485], ["Si", 0.7435, 0.4999, 0.3467], ["Ge", 0.9998, 0.2445, 0.3477], ["Ge", 0.0081, 0.7557, 0.3499], ["Ge", 0.4978, 0.2451, 0.3484], ["Ge", 0.5027, 0.7486, 0.3487], ["Ge", 0.1264, 0.1236, 0.3048], ["Ge", 0.3736, 0.3764, 0.3048], ["Ge", 0.1264, 0.6236, 0.3048], ["Ge", 0.3736, 0.8764, 0.3048], ["Ge", 0.6264, 0.1236, 0.3048], ["Ge", 0.8736, 0.3764, 0.3048], ["Ge", 0.6264, 0.6236, 0.3048], ["Ge", 0.8736, 0.8764, 0.3048], ["Ge", 0.0014, 0.9986, 0.2603], ["Ge", 0.2486, 0.2514, 0.2603], ["Ge", 0.0014, 0.4986, 0.2603], ["Ge", 0.2486, 0.7514, 0.2603], ["Ge", 0.5014, 0.9986, 0.2603], ["Ge", 0.7486, 0.2514, 0.2603], ["Ge", 0.5014, 0.4986, 0.2603], ["Ge", 0.7486, 0.7514, 0.2603], ["Ge", 0.3736, 0.1236, 0.2167], ["Ge", 0.3736, 0.6236, 0.2167], ["Ge", 0.8736, 0.1236, 0.2167], ["Ge", 0.8736, 0.6236, 0.2167], ["Si", 0.1264, 0.3764, 0.2167], ["Si", 0.1264, 0.8764, 0.2167], ["Si", 0.6264, 0.3764, 0.2167], ["Si", 0.6264, 0.8764, 0.2167], ["Si", 0.2486, 0.9986, 0.1742], ["Si", 0.2486, 0.4986, 0.1742], ["Si", 0.7486, 0.9986, 0.1742], ["Si", 0.7486, 0.4986, 0.1742], ["Ge", 0.0014, 0.2514, 0.1741], ["Ge", 0.0014, 0.7514, 0.1741], ["Ge", 0.5014, 0.2514, 0.1741], ["Ge", 0.5014, 0.7514, 0.1741], ["Ge", 0.1264, 0.1236, 0.1306], ["Ge", 0.3736, 0.3764, 0.1306], ["Ge", 0.1264, 0.6236, 0.1306], ["Ge", 0.3736, 0.8764, 0.1306], ["Ge", 0.6264, 0.1236, 0.1306], ["Ge", 0.8736, 0.3764, 0.1306], ["Ge", 0.6264, 0.6236, 0.1306], ["Ge", 0.8736, 0.8764, 0.1306], ["Ge", 0.0006, 0.0012, 0.084], ["Ge", 0.2515, 0.2515, 0.0843], ["Ge", 0.9923, 0.5082, 0.0873], ["Ge", 0.2462, 0.753, 0.0883], ["Ge", 0.5006, 0.0024, 0.0846], ["Ge", 0.7587, 0.2434, 0.0859], ["Ge", 0.5066, 0.4954, 0.0863], ["Ge", 0.7477, 0.7531, 0.0831], ["Ge", 0.3728, 0.1231, 0.0364], ["Ge", 0.3731, 0.6252, 0.0479], ["Ge", 0.8719, 0.1162, 0.036], ["Ge", 0.8707, 0.6219, 0.0359], ["Si", 0.1262, 0.393, 0.0482], ["Si", 0.1323, 0.8778, 0.0425], ["Si", 0.6398, 0.3732, 0.0438], ["Si", 0.6382, 0.8946, 0.0401], ["Si", 0.2641, 0.9749, 0.9951], ["Si", 0.2332, 0.5248, 0.0062], ["Si", 0.7313, 0.018, 0.9807], ["Si", 0.7752, 0.4621, 0.9955], ["Ge", 0.002, 0.2796, 0.0037], ["Ge", 0.0269, 0.7386, 0.997], ["Ge", 0.536, 0.2346, 0.9993], ["Ge", 0.4822, 0.7742, 0.0095], ["O", 0.6607, 0.9172, 0.9524], ["Y", 0.3659, 0.0635, 0.5525], ["O", 0.5761, 0.9733, 0.4921], ["Y", 0.2914, 0.0124, 0.8603], ["O", 0.8603, 0.7207, 0.8633], ["O", 0.7042, 0.5564, 0.6392], ["O", 0.3755, 0.7279, 0.7497], ["Hf", 0.3963, 0.3789, 0.6816], ["Y", 0.8095, 0.7719, 0.7356], ["Y", 0.2965, 0.7292, 0.8148], ["O", 0.5666, 0.5204, 0.8838], ["Y", 0.1689, 0.4156, 0.7569], ["O", 0.5295, 0.14, 0.8346], ["Y", 0.5564, 0.2407, 0.6118], ["O", 0.2496, 0.2995, 0.6591], ["Y", 0.4924, 0.8619, 0.9178], ["Y", 0.7397, 0.395, 0.6807], ["Y", 0.8052, 0.8548, 0.9075], ["Y", 0.7225, 0.096, 0.8247], ["O", 0.2514, 0.1677, 0.8155], ["O", 0.1169, 0.7397, 0.8461], ["Y", 0.5225, 0.5978, 0.6201], ["O", 0.1121, 0.2216, 0.7478], ["O", 0.0531, 0.7712, 0.5511], ["Y", 0.986, 0.876, 0.8243], ["Y", 0.5141, 0.5604, 0.7564], ["Y", 0.8303, 0.1099, 0.6346], ["O", 0.0768, 0.3575, 0.5391], ["O", 0.3202, 0.5557, 0.9008], ["O", 0.4726, 0.6506, 0.823], ["Y", 0.5038, 0.8818, 0.7626], ["O", 0.8431, 0.5701, 0.5551], ["O", 0.7525, 0.2874, 0.6174], ["O", 0.0111, 0.0999, 0.661], ["Y", 0.1755, 0.6995, 0.9106], ["O", 0.641, 0.7221, 0.7691], ["O", 0.3722, 0.8786, 0.9833], ["O", 0.8928, 0.8471, 0.455], ["O", 0.808, 0.483, 0.841], ["O", 0.6324, 0.8105, 0.8769], ["O", 0.3285, 0.3925, 0.4547], ["Y", 0.5996, 0.8137, 0.5374], ["Y", 0.0143, 0.5583, 0.6734], ["Hf", 0.4147, 0.493, 0.8486], ["O", 0.8463, 0.9796, 0.857], ["O", 0.3576, 0.3706, 0.7415], ["Y", 0.7051, 0.1611, 0.5223], ["Y", 0.6719, 0.5174, 0.5144], ["O", 0.6771, 0.1884, 0.4602], ["Y", 0.2025, 0.1146, 0.6417], ["O", 0.0734, 0.5281, 0.8972], ["O", 0.2979, 0.4458, 0.9711], ["O", 0.707, 0.4902, 0.9526], ["O", 0.8555, 0.0208, 0.9519], ["O", 0.099, 0.0279, 0.8674], ["Hf", 0.0972, 0.1789, 0.5345], ["O", 0.5102, 0.7006, 0.9614], ["O", 0.4281, 0.8868, 0.5659], ["O", 0.4284, 0.1022, 0.7446], ["O", 0.7292, 0.3432, 0.534], ["O", 0.3906, 0.0659, 0.6209], ["Y", 0.4203, 0.2436, 0.7923], ["Y", 0.2287, 0.7503, 0.5823], ["Y", 0.2056, 0.3985, 0.5992], ["O", 0.8933, 0.7151, 0.6741], ["Y", 0.8345, 0.3987, 0.7773], ["O", 0.1504, 0.0161, 0.5678], ["O", 0.63, 0.0589, 0.6369], ["O", 0.6485, 0.1387, 0.9773], ["O", 0.7296, 0.6849, 0.4784], ["O", 0.8563, 0.2065, 0.7907], ["O", 0.0225, 0.545, 0.4768], ["O", 0.2328, 0.2185, 0.5756], ["O", 0.2141, 0.1897, 0.4859], ["O", 0.3223, 0.8229, 0.8829], ["Y", 0.4952, 0.511, 0.9438], ["O", 0.544, 0.2807, 0.6808], ["O", 0.1781, 0.55, 0.7074], ["Y", 0.2059, 0.5108, 0.501], ["O", 0.9351, 0.7227, 0.7809], ["O", 0.4412, 0.5545, 0.6869], ["O", 0.5328, 0.1612, 0.5518], ["O", 0.3901, 0.7537, 0.6328], ["O", 0.8006, 0.8269, 0.5454], ["Hf", 0.5163, 0.2096, 0.8935], ["O", 0.3862, 0.8669, 0.4582], ["Y", 0.2311, 0.0503, 0.7534], ["O", 0.8917, 0.9362, 0.716], ["Y", 0.0237, 0.0951, 0.9246], ["O", 0.0914, 0.2588, 0.9583], ["O", 0.9112, 0.4369, 0.7129], ["O", 0.2462, 0.5637, 0.5639], ["Y", 0.9635, 0.9424, 0.5561], ["O", 0.6947, 0.2323, 0.8838], ["O", 0.0035, 0.7825, 0.9449], ["Y", 0.673, 0.6518, 0.8426], ["O", 0.7804, 0.1884, 0.6974], ["O", 0.9818, 0.2571, 0.8834], ["O", 0.1984, 0.9653, 0.691], ["O", 0.503, 0.3048, 0.9507], ["O", 0.3257, 0.9223, 0.7995], ["O", 0.3785, 0.3205, 0.8755], ["Y", 0.9215, 0.6918, 0.5112], ["O", 0.512, 0.4137, 0.8046], ["Y", 0.7993, 0.72, 0.6101], ["Y", 0.0181, 0.8848, 0.6687], ["Y", 0.9434, 0.1217, 0.7301], ["O", 0.8813, 0.3707, 0.979], ["O", 0.1388, 0.7293, 0.6432], ["O", 0.4404, 0.0557, 0.9067], ["Y", 0.9887, 0.5851, 0.8378], ["O", 0.9998, 0.0434, 0.4917], ["O", 0.6768, 0.4602, 0.7401], ["O", 0.5185, 0.9094, 0.6942], ["O", 0.5768, 0.6295, 0.5557], ["O", 0.6262, 0.8054, 0.6102], ["Y", 0.8196, 0.3692, 0.8976], ["O", 0.0467, 0.0158, 0.7821], ["O", 0.2337, 0.6892, 0.4824], ["O", 0.4368, 0.4106, 0.6169], ["O", 0.2655, 0.5227, 0.8104], ["O", 0.1521, 0.6309, 0.9834], ["O", 0.8934, 0.9173, 0.6178], ["Y", 0.05, 0.1919, 0.821], ["O", 0.9207, 0.156, 0.562], ["O", 0.5103, 0.5213, 0.4798], ["O", 0.1897, 0.014, 0.9551], ["O", 0.6637, 0.0021, 0.767], ["O", 0.0235, 0.4418, 0.6204], ["Hf", 0.4973, 0.914, 0.6321], ["Y", 0.6017, 0.096, 0.7079], ["Y", 0.1946, 0.3914, 0.9139], ["O", 0.0207, 0.4136, 0.8014], ["Y", 0.2953, 0.7018, 0.6899], ["Y", 0.89, 0.3817, 0.5733], ["O", 0.8527, 0.3788, 0.4517]]}, "definitions": "The barrier for holes is the channel's valence edge less the insulator's, and that for electrons is the insulator's conduction edge less the channel's. By our own rule, the glass's valence edge passes over one filled level for every 20 anions, which in oxides usually puts it 0.2 to 0.7 eV under the highest, and with nitrogen can put it further. Its conduction edge passes over up to as many empty levels that are spread over fewer than ten atoms.", "run_times": ["r²SCAN and HSE06 on the channel's crystal in our DFT code (8 atoms): 227 s on 16 vCPUs (AMD EPYC).", "melt, quench and vibrations of the glass with PET-MAD, 6 runs (102 atoms): 1,525 to 1,653 s each on 4 vCPUs (AMD EPYC).", "r²SCAN relaxation of the glass in our DFT code, 6 runs (102 atoms): 103 to 610 s each on 16 vCPUs (AMD EPYC, Intel Xeon).", "levels of the glass in our DFT code, once with HSE06 and twice with dielectric-dependent PBE0, 6 runs (102 atoms): 237 to 523 s each on 16 vCPUs (AMD EPYC).", "melt and quench of the insulator on the channel with PET-MAD, 10 runs (224 atoms): 511 to 1,860 s each on 16 vCPUs (AMD EPYC, Intel Xeon).", "r²SCAN relaxation of the stack in our DFT code, 10 runs (224 atoms): 232 to 543 s each on 16 vCPUs (AMD EPYC, Intel Xeon)."]}